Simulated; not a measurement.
{"formula": "NaBaB5O9", "space_group": "P2_1/c", "property": "refractive index and optical absorption", "method": {"name": "r²SCAN by independent particles, moved to HSE06's gap, without excitons, local fields, phonons or spin–orbit coupling", "program": "dft", "known_error": "In our tests on 54 crystals with direct gaps over 1.2 eV, it missed the refractive index measured below the gap by 3% on average, while Abbe numbers were about a quarter too high, and absorption near the edge was often only half the measured."}, "notes": ["The onsets share the error of HSE06's gap. In our tests on 19 crystals other than halides to which it gave over 6 eV, HSE06 missed the measured gap, mostly an edge of absorption, by 0.65 eV on average, and was usually too narrow.", "The remaining notes are on the crystal's structure and ground state.", "The gap in r²SCAN is typically 20 to 30% too narrow, by our tests."], "structure": {"cell": {"a": 6.592, "b": 13.967, "c": 8.42, "beta": 105.07}, "sites": [["Na", "4e", 0.0417, 0.0812, 0.3578], ["Ba", "4e", 0.4151, 0.7154, 0.4431], ["B", "4e", 0.0354, 0.1507, 0.8467], ["B", "4e", 0.0707, 0.2486, 0.6072], ["B", "4e", 0.3092, 0.5554, 0.7543], ["B", "4e", 0.3169, 0.1128, 0.711], ["B", "4e", 0.3979, 0.5561, 0.1492], ["O", "4e", -0.0036, 0.1759, 0.0059], ["O", "4e", 0.0202, 0.7357, 0.7653], ["O", "4e", 0.1004, 0.5682, 0.722], ["O", "4e", 0.2265, 0.1885, 0.5856], ["O", "4e", 0.2518, 0.1258, 0.8597], ["O", "4e", 0.2594, 0.02, 0.6329], ["O", "4e", 0.3306, 0.6457, 0.1277], ["O", "4e", 0.3845, 0.036, 0.3001], ["O", "4e", 0.449, 0.6272, 0.7467]], "relaxed_in": "r²SCAN", "starting_structure": "a calculated one from the Materials Project"}, "values": {"refractive_index_at_long_wavelengths": 1.58, "electronic_permittivity": 2.51, "refractive_index_at_589_nm": 1.6, "refractive_index_at_589_nm_by_polarisation": {"nearly perpendicular to the ab plane": 1.57, "at 3° from a": 1.61, "along b": 1.61}, "birefringence_at_long_wavelengths": 0.037, "birefringence_at_589_nm": 0.038, "abbe_number": 76, "onset_of_direct_absorption_at_1_per_μm_eV": 7.11, "onset_above_band_gap_eV": 0.37, "onset_of_direct_absorption_at_10_per_μm_eV": 8.19, "direct_absorption_at_589_nm_per_μm": 0, "efficiency_of_an_ideal_solar_cell_0.5_μm_thick_by_direct_absorption_percent": 0.0}, "ground_state": {"method": "r²SCAN", "program": "dft", "energy_above_hull_meV_per_atom": 0, "magnetic_order": "none"}, "notes_on_the_results": {"notes": ["Every transition is moved up by 1.15 eV, which makes the least direct gap 6.74 eV, as in HSE06. That is also its band gap.", "The transition across r²SCAN's least direct gap, at Γ, is forbidden or nearly so: its Kane energy 2|p|²/m is under 0.01 eV. The first transition at that point whose mean Kane energy is 1 eV or more lies 1.81 eV higher.", "Direct absorption that is under 1 per μm, but can still matter in a thick piece, begins at the least direct gap of 6.74 eV.", "Some polarisation reaches 1 per μm at 6.99 eV, and at 7.22 eV all of them do, a spread of 0.23 eV. The first polarisation lies along a and the last nearly perpendicular to the ab plane, 87° apart.", "Up to 14 eV, the mean ε₂, smoothed by 0.1 eV, has a peak of 2.5 at 11.0 eV."]}, "run_times": {"this_property": ["HSE06 single point with band energies (64 atoms, 8 k-points, bands at 4 k-points): 38 s on 32 vCPUs (AMD EPYC).", "r²SCAN single point with independent-particle optics (64 atoms, 24 k-points, 12-point k-mesh for the optics, 377 bands, k·p interpolation between the k-points): 1.7 min on 16 vCPUs (AMD EPYC).", "r²SCAN single point with independent-particle optics (64 atoms, 24 k-points, 1 k-point for the optics, 140 empty bands): 39 s on 16 vCPUs (AMD EPYC).", "Together these used 58 vCPU-minutes."]}}